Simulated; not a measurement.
{"formula": "YCuSe2", "space_group": "P2/m", "property": "point defect", "of": {"defect": "Mg on Cu's site"}, "method": {"name": "r²SCAN supercell at one k-point, searched from several starting structures in PBEsol, corrected for its size, and set against HSE06's band edges", "program": "VASP 6.6.1, with our DFT code for the band edges and the permittivity, and pydefect 0.10.1 for the correction"}, "notes": ["Charges from +1 to −1 were calculated, in a supercell of 48 atoms whose images lie 9.5 Å apart. There, at one mean-value k-point, away from Γ, VASP relaxed ten defect structures with PBEsol, and then, with r²SCAN, the best at each charge that the defect held. A relaxation stops, often at its first step in the second functional, once it is predicted to gain under 4 meV more in the first or 8 meV in the second, and that gain is counted. One that runs out of steps may have up to 50 meV left. The size correction (after Kumagai and Oba) uses a static permittivity of 11.6 to 17.1 by axis.", "Only the nearest neighbours are listed, so longer bonds may be left out.", "The remaining notes are on the crystal's structure and ground state.", "r²SCAN puts Cu's and Ag's filled d levels too high, so such a compound's gap is typically 0.6 to 1.1 eV too narrow, and can close."], "caution": "Some of these results are doubtful; see the notes after them.", "structure": {"cell": {"a": 6.448, "b": 4.07, "c": 7.048, "beta": 91.22}, "sites": [["Y", "1a", 0, 0, 0], ["Y", "1f", 0, 0.5, 0.5], ["Cu", "2m", 0.3663, 0, 0.3397], ["Se", "2m", 0.2532, 0, 0.6718], ["Se", "2n", 0.2557, 0.5, 0.1711]], "relaxed_in": "r²SCAN", "starting_structure": "a calculated one from the Alexandria database"}, "values": {"host_band_gap_eV": 1.61, "stable_charges": [1, 0], "further_charges_may_be_stable": true, "transition_levels": [{"charges": "+1/0", "above_valence_band_eV": 1.58, "below_conduction_band_eV": 0.02, "kind": "shallow donor"}], "formation_energy_with_fermi_level_at_valence_band_top_eV": {"+1": 0.14, "0": 1.73}, "formation_energy_with_fermi_level_in_mid_gap_eV": 0.95, "growth_for_these_energies": {"favours_the_defect": "most", "chemical_potentials_from_elements_at_0_K_eV": {"Mg": -2.47, "Cu": 0.0}, "in_equilibrium_with": ["the phases into which the crystal would decompose, in its place", "elemental Cu", "solid Cu₃Se₂ from the Materials Project", "solid MgSe from the Materials Project"]}}, "ground_state": {"method": "r²SCAN", "program": "our DFT code", "energy_above_hull_meV_per_atom": 7, "magnetic_order": "none"}, "notes_on_the_results": {"notes": ["Aligned by the mean electrostatic potential, HSE06's valence-band top lies 0.48 eV below r²SCAN's, and its conduction-band bottom 0.07 eV above r²SCAN's, whose gap is 1.05 eV with the supercell's settings. Unless it is said below, a deep level stays put while those edges move, so its depth changes by that edge's shift.", "The level (+1/0) is shallow: no deeper state of its electron was found by a search that began in PBEsol, and a hydrogen-like model with a calculated band mass of 0.39 free-electron masses binds it by roughly 0.024 eV.", "At a charge of +1, it has 4 Se at 2.44 to 2.56 Å and 1 Cu at 2.91 Å, where Cu had 4 Se at 2.46 Å and 1 Cu at 2.81 Å.", "These energies put the crystal 7 meV per atom above its competing phases of other formulas, which is within the functional's error, so it is taken as level with them, which narrows the chemical potentials' range or fixes them.", "At a charge of −1 the extra electrons spread widely from each of the search's usual starting structures that settled in PBEsol, whose conduction band lies too low. So four distorted starting structures were relaxed again at a k-point where that band lies 0.40 eV higher. None gave a settled structure with those electrons localised in the gap. A DX centre isn't ruled out.", "Another form of this crystal is 4 meV per atom lower, so this one may be unstable to a distortion that this supercell can't hold."], "on_the_method": {"known_error": "Twenty donors' levels were 0.15 eV from measured ones on average, but the seven deeper than 0.1 eV were 0.4 off and the worst 1.4; formation energies were 0.5 eV off for Schottky and Frenkel pairs, nearly all in halides, and a like calculation of neutral oxygen vacancies was 0.8 eV off."}}, "run_times": {"this_property": ["Our DFT code, r²SCAN single point (8 atoms, 48 k-points): 9 s on 4 vCPUs (Intel Xeon).", "Our DFT code, HSE06 single point with band energies (8 atoms, 105 k-points, bands at 3 k-points): 3.4 min on 16 vCPUs (Intel Xeon).", "Our DFT code, r²SCAN single point with band energies (8 atoms, 96 k-points, bands at 4 k-points): 24 s on 4 vCPUs (Intel Xeon).", "Our DFT code, r²SCAN DFPT Γ-point phonons, permittivity and Born charges with their ground state (8 atoms, 128 k-points, 432-point k-mesh for the density and further k-points of its own for the field's response): 4.1 min on 16 vCPUs (Intel Xeon).", "pydefect, finite-size charge corrections, 9 runs: 2 to 3 s each on 4 vCPUs (AMD EPYC), summing to 26 s.", "Its runs, timed or not, include those on the perfect crystal, and any on an element, but not those behind its hull of competing phases."]}}